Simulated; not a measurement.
{"formula": "InGaN2", "space_group": "I-42d", "property": "refractive index and optical absorption", "method": {"name": "r²SCAN by independent particles, moved to HSE06's gap, without excitons, local fields, phonons or spin–orbit coupling", "program": "dft", "known_error": "In our tests on 54 crystals with direct gaps over 1.2 eV, it missed the refractive index measured below the gap by 3% on average, while Abbe numbers were about a quarter too high, and absorption near the edge was often only half the measured."}, "notes": ["The onsets share the error of HSE06's gap. In our tests on 150 semiconductors to which it gave 1 to 4 eV, HSE06 missed the measured gap by 0.3 eV on average, and was up to about 1 eV too narrow in ionic ones."], "structure": {"cell": {"a": 4.77, "c": 9.366}, "sites": [["In", "4a", 0, 0, 0], ["Ga", "4b", 0, 0, 0.5], ["N", "8d", 0.2862, 0.25, 0.125]], "relaxed_in": "r²SCAN", "starting_structure": "a calculated one from the Alexandria database"}, "values": {"refractive_index_at_long_wavelengths": 2.47, "electronic_permittivity": 6.09, "refractive_index_at_589_nm": 2.61, "refractive_index_at_589_nm_by_polarisation": {"across c": 2.62, "along c": 2.58}, "birefringence_at_long_wavelengths": 0.017, "birefringence_at_589_nm": 0.043, "abbe_number": null, "onset_of_direct_absorption_at_1_per_μm_eV": 1.54, "onset_above_band_gap_eV": 0.04, "onset_of_direct_absorption_at_10_per_μm_eV": 2.63, "direct_absorption_at_589_nm_per_μm": 7.0, "efficiency_of_an_ideal_solar_cell_0.5_μm_thick_by_direct_absorption_percent": 30.5}, "ground_state": {"method": "r²SCAN", "program": "dft", "energy_above_hull_meV_per_atom": 33, "magnetic_order": "none"}, "notes_on_the_results": {"notes": ["Every transition is moved up by 0.72 eV, which makes the least direct gap 1.50 eV, as in HSE06. That is also its band gap.", "The transition across r²SCAN's least direct gap, at Γ, is allowed: its Kane energy 2|p|²/m is 3.0 eV, as a mean over polarisations (0.00 across c and 8.9 along c). Another strong transition lies only 0.04 eV higher, and isn't counted.", "The polarisations' onsets lie close together: their spread, from where one reaches 1 per μm to where all do, is 0.04 eV.", "Up to 8 eV, the mean ε₂, smoothed, has peaks of 4.9 at 5.7 eV and 6.3 at 7.6 eV.", "Light of 589 nm lies above the direct gap, so the index there is the real part of a complex one, which we haven't tested and which can change fast with the wavelength. The mean index doesn't rise from 656 nm to 486, where it is 2.66 and 2.54, so it has no Abbe number.", "Sunlight (AM1.5G) offers 29.0 mA/cm² above the band gap of 1.50 eV, of which a film 500 nm thick on a mirror, with no reflection at its front, absorbs 27.6. With only the radiative loss of a perfect absorber with that gap, a film's efficiency would be 30.5%.", "The remaining notes are on the crystal's structure and ground state.", "At its size, the gap in r²SCAN is typically 20 to 40% too narrow, by our tests, and can be under half the real one."]}, "run_times": {"this_property": ["HSE06 single point (8 atoms, 147 k-points): 5.7 min on 16 vCPUs (AMD EPYC).", "r²SCAN single point with independent-particle optics, 2 runs (8 atoms, 288 k-points): 10 s (1 k-point for the optics, 11 empty bands) and 2.7 min (24 empty bands) on 4 vCPUs (AMD EPYC).", "Together these used 1.7 vCPU-hours."]}}